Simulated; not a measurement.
{"formula": "Sr2AgGaF8", "space_group": "C2/m", "property": "infrared spectrum", "method": {"name": "r²SCAN, from the harmonic vibrations at Γ and the Born charges", "program": "dft", "known_error": "In our tests of r²SCAN on 200 measured infrared and Raman lines of 41 crystals, half of the frequencies were within 1.6% and nine in ten within 7%, soft ones worst, but no intensity was compared with a measurement."}, "notes": ["By symmetry, the optical modes are 9Ag + 6Bg, seen in Raman spectra alone; and 7Au + 11Bu, seen in infrared spectra alone.", "Only a few kinds of bond are examined in naming a mode's motion, so it may also stretch others.", "The lines are at their harmonic, transverse frequencies. Stability away from Γ wasn't calculated. Intensities are areas, averaged over directions and for a mole of the formula as it's written. A relative one has the largest as 100, and is null where symmetry forbids the line. Brackets give the direction of the field that is absorbed. Only the main shares of the kinetic energy are given.", "The remaining notes are on the crystal's structure and ground state.", "r²SCAN puts Cu's and Ag's filled d levels too high, so such a compound's gap is typically 1 to 2 eV too narrow, and can close."], "caution": "Some of these results are doubtful; see the notes after them.", "values": {"infrared_active_lines": 18, "strongest_line_cm-1": 294, "its_intensity_km_per_mol": 479, "total_intensity_km_per_mol": 2522, "highest_polar_longitudinal_frequency_cm-1": 545, "lines": [{"frequency_cm-1": 8, "symmetry": "Bg", "relative_intensity": null, "raman_active": true, "kinetic_energy": "F 100%"}, {"frequency_cm-1": 21, "symmetry": "Bg", "relative_intensity": null, "raman_active": true, "kinetic_energy": "F 92%"}, {"frequency_cm-1": 44, "symmetry": "Au (∥ b)", "relative_intensity": 0, "raman_active": false, "kinetic_energy": "Ag 77%"}, {"frequency_cm-1": 54, "symmetry": "Bu (⊥ b)", "relative_intensity": 5, "raman_active": false, "kinetic_energy": "Ag 78%"}, {"frequency_cm-1": 77, "symmetry": "Bg", "relative_intensity": null, "raman_active": true, "kinetic_energy": "Sr 65%, F 35%"}, {"frequency_cm-1": 84, "symmetry": "Au (∥ b)", "relative_intensity": 13, "raman_active": false, "kinetic_energy": "F 94%"}, {"frequency_cm-1": 95, "symmetry": "Ag", "relative_intensity": null, "raman_active": true, "kinetic_energy": "Sr 90%"}, {"frequency_cm-1": 97, "symmetry": "Bu (⊥ b)", "relative_intensity": 10, "raman_active": false, "kinetic_energy": "F 46%, Ag 36%, Ga 16%"}, {"frequency_cm-1": 135, "symmetry": "Bu (⊥ b)", "relative_intensity": 16, "raman_active": false, "kinetic_energy": "F 39%, Sr 36%, Ga 22%"}, {"frequency_cm-1": 139, "symmetry": "Au (∥ b)", "relative_intensity": 33, "raman_active": false, "kinetic_energy": "F 49%, Sr 42%"}, {"frequency_cm-1": 145, "symmetry": "Ag", "relative_intensity": null, "raman_active": true, "kinetic_energy": "F 78%, Sr 22%"}, {"frequency_cm-1": 156, "symmetry": "Bu (⊥ b)", "relative_intensity": 49, "raman_active": false, "kinetic_energy": "Sr 60%, F 20%, Ag 19%"}, {"frequency_cm-1": 161, "symmetry": "Bg", "relative_intensity": null, "raman_active": true, "kinetic_energy": "F 74%, Sr 26%"}, {"frequency_cm-1": 191, "symmetry": "Au (∥ b)", "relative_intensity": 12, "raman_active": false, "kinetic_energy": "F 90%"}, {"frequency_cm-1": 209, "symmetry": "Ag", "relative_intensity": null, "raman_active": true, "kinetic_energy": "Sr 66%, F 34%"}, {"frequency_cm-1": 221, "symmetry": "Au (∥ b)", "relative_intensity": 7, "raman_active": false, "kinetic_energy": "F 99%"}, {"frequency_cm-1": 240, "symmetry": "Au (∥ b)", "relative_intensity": 19, "raman_active": false, "kinetic_energy": "F 53%, Ga 45%"}, {"frequency_cm-1": 265, "symmetry": "Bu (⊥ b)", "relative_intensity": 20, "raman_active": false, "kinetic_energy": "F 65%, Ga 34%"}, {"frequency_cm-1": 267, "symmetry": "Ag", "relative_intensity": null, "raman_active": true, "kinetic_energy": "F 90%"}, {"frequency_cm-1": 283, "symmetry": "Bu (⊥ b)", "relative_intensity": 9, "raman_active": false, "kinetic_energy": "F 64%, Ga 31%"}, {"frequency_cm-1": 286, "symmetry": "Bg", "relative_intensity": null, "raman_active": true, "kinetic_energy": "F 100%"}, {"frequency_cm-1": 292, "symmetry": "Ag", "relative_intensity": null, "raman_active": true, "kinetic_energy": "F 98%"}, {"frequency_cm-1": 294, "symmetry": "Bu (⊥ b)", "relative_intensity": 100, "raman_active": false, "kinetic_energy": "F 76%, Sr 17%"}, {"frequency_cm-1": 308, "symmetry": "Ag", "relative_intensity": null, "raman_active": true, "kinetic_energy": "F 92%"}, {"frequency_cm-1": 347, "symmetry": "Bu (⊥ b)", "relative_intensity": 19, "raman_active": false, "kinetic_energy": "F 82%, Ga 16%"}, {"frequency_cm-1": 365, "symmetry": "Bg", "relative_intensity": null, "raman_active": true, "kinetic_energy": "F 99%", "motion": "stretches Ga–F"}, {"frequency_cm-1": 376, "symmetry": "Ag", "relative_intensity": null, "raman_active": true, "kinetic_energy": "F 99%", "motion": "stretches Ga–F"}, {"frequency_cm-1": 437, "symmetry": "Bu (⊥ b)", "relative_intensity": 51, "raman_active": false, "kinetic_energy": "F 80%, Ag 19%"}, {"frequency_cm-1": 438, "symmetry": "Ag", "relative_intensity": null, "raman_active": true, "kinetic_energy": "F 99%"}, {"frequency_cm-1": 446, "symmetry": "Au (∥ b)", "relative_intensity": 62, "raman_active": false, "kinetic_energy": "F 78%, Ga 22%", "motion": "stretches Ga–F"}, {"frequency_cm-1": 478, "symmetry": "Bu (⊥ b)", "relative_intensity": 54, "raman_active": false, "kinetic_energy": "F 79%, Ga 21%", "motion": "stretches Ga–F"}, {"frequency_cm-1": 501, "symmetry": "Bu (⊥ b)", "relative_intensity": 49, "raman_active": false, "kinetic_energy": "F 77%, Ga 22%", "motion": "stretches Ga–F"}, {"frequency_cm-1": 539, "symmetry": "Ag", "relative_intensity": null, "raman_active": true, "kinetic_energy": "F 100%", "motion": "stretches Ga–F"}]}, "structure": {"cell": {"a": 6.766, "b": 7.096, "c": 7.748, "beta": 94.69}, "sites": [["Ag", "2a", 0, 0, 0], ["Sr", "4i", 0.4431, 0, 0.7393], ["Ga", "2c", 0, 0, 0.5], ["F", "4i", 0.2694, 0, 0.4502], ["F", "4i", 0.3109, 0, 0.0188], ["F", "8j", 0.067, 0.1801, 0.6774]], "relaxed_in": "r²SCAN", "starting_structure": "a calculated one from the Alexandria database"}, "ground_state": {"method": "r²SCAN", "program": "dft", "energy_above_hull_meV_per_atom": 59, "magnetic_order": "none"}, "notes_on_the_results": {"notes": ["The Born charges, as means over directions and each element's atoms, are 1.11 for Ag, 2.49 for Sr, 2.99 for Ga and −1.13 for F. A line's dipole needn't follow from the mean Born charges, since their principal values run from 0.59 to 1.57 for Ag and from −1.56 to −0.72 for F.", "The lowest vibration at Γ, at 8 cm⁻¹, is too near zero to tell whether the crystal would distort."]}, "run_times": {"this_property": ["r²SCAN DFPT Γ-point phonons, permittivity and Born charges with their ground state (12 atoms, 75 k-points, further k-points of its own for the field's response): 40 s on 16 vCPUs (Intel Xeon)."]}}